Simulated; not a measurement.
{"formula": "NbV3O8", "space_group": "Cm", "property": "surface energy and band edges", "of": {"face": "(1 0 0)", "terminations": ["O, with V at 0.41 Å beneath it as cut", "O, with V at 0.54 Å beneath it as cut"]}, "method": {"name": "r²SCAN+U (U = 1 eV on V) on a slab", "program": "dft"}, "notes": ["The cut breaks 8.0 V–O (1.76 to 1.88 Å) bonds per nm², for the two new faces together.", "The slab's two sides differ, so its energy and stress are their means, and any pair of numbers is in the order of the terminations.", "With a U, the d or f electrons at a face may have several states, and no other was sought.", "The slab is bare and stoichiometric. A learned potential (PET-OMat) chose its cut.", "The remaining notes are on the crystal's structure and ground state.", "In our tests on oxides, the gap in r²SCAN with a U missed measured ones by 0.5 eV on average, and was about as often too wide as too narrow.", "r²SCAN+U can choose the wrong magnetic order, or give one to a crystal that really has none."], "caution": "Some of these results are doubtful; see the notes after them.", "values": {"mean_surface_energy_J_per_m2": null, "ionisation_energy_eV": null, "electron_affinity_eV": null}, "structure": {"cell": {"a": 12.191, "b": 3.794, "c": 6.59, "beta": 106.45}, "sites": [["Nb", "2a", 0, 0, 0], ["V", "2a", 0.0998, 0, 0.5808], ["V", "2a", 0.2956, 0, 0.9725], ["V", "2a", 0.3963, 0, 0.5445], ["O", "2a", 0.0635, 0, 0.2816], ["O", "2a", 0.1352, 0, 0.9068], ["O", "2a", 0.2497, 0, 0.6453], ["O", "2a", 0.3332, 0, 0.2889], ["O", "2a", 0.4617, 0, 0.9357], ["O", "2a", 0.5569, 0, 0.5713], ["O", "2a", 0.8342, 0, 0.9837], ["O", "2a", 0.9371, 0, 0.6283]], "relaxed_in": "r²SCAN+U (U = 1 eV on V)", "starting_structure": "a calculated one from the Materials Project", "slab": {"atoms": 72, "thickness_A": 17.5, "surface_cell": {"a": 6.59, "b": 7.59, "gamma": 90.0}}}, "ground_state": {"method": "r²SCAN+U", "program": "dft", "energy_above_hull_meV_per_atom": 30, "magnetic_order": "antiferromagnetic"}, "notes_on_the_results": {"notes": ["As cut, the slab has an electric field inside, from a polar cut or from charge that passes between its sides, and it wasn't relaxed. Another termination of this face needn't have one. Such a field tilts a slab's levels, and makes its energy depend on its thickness. So its figures are unreliable, and none is given as a value."], "on_the_method": {"known_error": "None applies, since it gives no value."}}, "run_times": {"this_property": ["The learned potential PET-OMat, first guess at the structure, which DFT may not use (24 atoms): 17 s on 4 vCPUs (Intel Xeon).", "The learned potential PET-OMat, screening and relaxations of candidate slabs, 7 runs: from 9 s (at most 96 atoms) to 6.7 min (at most 96 atoms, 11 faces) on 16 vCPUs, summing to 25 min.", "r²SCAN+U single point, 21 runs (spin-polarised): from 8 s (24 atoms, 42 k-points) to 24 min (72 atoms, 72 k-points, cell with vacuum) on 16 vCPUs, summing to 93 min.", "r²SCAN+U single point (120 atoms, 48 k-points, spin-polarised, cell with vacuum): 26 min on 32 vCPUs (Intel Xeon).", "r²SCAN+U relaxation in a fixed cell, 5 runs (spin-polarised): from 30 s (24 atoms, 42 k-points, 6 steps) to 16 min (144 atoms, 3 k-points, cell with vacuum, 20 steps) on 16 vCPUs (AMD EPYC), summing to 33 min.", "r²SCAN+U single point, with its SCF unconverged, 2 runs (120 atoms, 6 k-points, spin-polarised, cell with vacuum): 66 min to 2.0 h each on 16 vCPUs.", "r²SCAN+U single point, out of memory (120 atoms, 6 k-points, spin-polarised, cell with vacuum): 8 s on 32 vCPUs (Intel Xeon).", "r²SCAN+U single point with band energies (24 atoms, 24 k-points, bands at 1 k-point, spin-polarised): 9 s on 16 vCPUs (AMD EPYC).", "HSE06 single point with band energies (24 atoms, 24 k-points, bands at 2 k-points, spin-polarised): 45 s on 16 vCPUs (AMD EPYC).", "Together these used 103 vCPU-hours.", "These runs were for 7 cuts of its faces together."]}}